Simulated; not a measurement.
{"formula": "VSi2", "space_group": "P6_422", "property": "relaxed structure and ground state", "method": {"name": "PBEsol", "program": "VASP 6.6.1", "in_general": "The crystal is relaxed with density functional theory in VASP, a plane-wave PAW code, using PBEsol, a GGA functional, with spin. DFT starts from a learned potential's guess (PET-MAD or PET-OMat) where that lies near the starting structure, and from the starting structure too where the guess goes far. A few collinear magnetic orders are tried wherever a moment survives, and the relaxation keeps the starting symmetry unless such an order lowers it. All this is at 0 K, for perfectly ordered crystals, without zero-point energy, spin–orbit coupling, a Hubbard U or long-range dispersion forces. VASP gives the energies, forces and stresses, and our own optimiser moves the atoms and the cell, with the stress corrected for the finite cutoff."}, "values": {"volume_Å3_per_atom": 12.46, "density_g_per_cm3": 4.76, "formation_energy_eV_per_atom": -0.592, "band_gap_eV": 0.0, "magnetic_order": "none"}, "structure": {"cell": {"a": 4.524, "c": 6.326}, "sites": [["V", "3c", 0.5, 0, 0], ["Si", "6i", 0.1632, 0.3264, 0]], "relaxed_in": "PBEsol", "starting_structure": "a measured one from the Crystallography Open Database", "before_relaxation": {"space_group": "P6_422", "cell": {"a": 4.573, "c": 6.374}, "sites": [["V", "3c", 0.5, 0, 0], ["Si", "6i", 0.1626, 0.3252, 0]]}}, "measured": ["Measured at an unlisted temperature: a = 4.573 Å and c = 6.374 Å (Materials Research Society Symposia Proceedings 646 N4.3.1, 2001; COD 1532198). The relaxed volume is 2.9% smaller. In the measured cell, the relaxed fractional coordinates put every atom within 0.01 Å of its measured place."], "notes_on_the_results": {"notes": ["Relaxed VSi₂: space group P6_422, 9 atoms in the primitive cell, 12.46 Å³ per atom, 4.76 g/cm³", "Neighbours: V has 10 Si (4 at 2.49, 4 at 2.60 and 2 at 2.64 Å) and 4 V at 3.09 Å. Si has 5 Si (2 at 2.47, 1 at 2.56 and 2 at 2.64 Å) and 5 V (2 at 2.49, 2 at 2.60 and 1 at 2.64 Å).", "Formation energy: −0.592 eV per atom, from bcc V (space group Im-3m) and Si (space group Fd-3m).", "Magnetism: no moments. No lower state came from starting with parallel spins.", "Band gap (PBEsol): none, so it is a metal. The density of states at the Fermi level, averaged over about 0.1 eV, is 0.70 per eV per atom."]}, "run_times": {"this_calculation": ["VASP, PBEsol single point, 4 runs (9 atoms): from 20 s (48 k-points, spin-polarised, light settings) to 35 s (567 k-points) on 16 vCPUs, summing to 1.8 min.", "The learned potential PET-OMat, finite-difference Hessian to precondition DFT's relaxation, 2 runs (9 atoms): 12 to 13 s each on 4 vCPUs (AMD EPYC).", "VASP, PBEsol relaxation, 2 runs (9 atoms): 65 s (245 k-points, 4 steps) and 76 s (567 k-points, 3 steps) on 16 vCPUs (AMD EPYC).", "VASP, PBEsol single point with band energies (9 atoms, 567 k-points, bands at 109 k-points): 38 s on 16 vCPUs (AMD EPYC).", "Together these used 77 vCPU-minutes."]}}